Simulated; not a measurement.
{"formula": "K3Na3ZnF8", "space_group": "R-3m", "property": "electric field gradients and quadrupole couplings", "method": {"name": "r²SCAN", "program": "dft", "known_error": "In our tests on 74 crystals, 83 quadrupole couplings of various elements lay typically 10% from the measured ones, and within 25% four times in five, though small ones can be far off."}, "notes": ["The gradients are for atoms at rest. Vzz is the tensor's principal value of largest size. A coupling is the size of eQVzz/h, for the isotope's tabulated quadrupole moment Q (Stone, IAEA, INDC(NDS)-0833, 2021). A site's number counts its element's sites in the structure's order.", "The remaining notes are on the crystal's structure and ground state.", "The gap of a halide in r²SCAN is typically 25 to 35% too narrow, by our tests."], "values": {"sites": {"K": {"Vzz_1e21_V_per_m2": -4.12, "asymmetry": 0.11, "isotope": "39K", "quadrupole_coupling_size_MHz": 6.0, "highest_NQR_line_MHz": 3.01}, "Na": {"Vzz_1e21_V_per_m2": 0.92, "asymmetry": 0.21, "Vzz_axis": "at 80° to its shortest bond (to F)", "isotope": "23Na", "quadrupole_coupling_size_MHz": 2.32, "highest_NQR_line_MHz": 1.17}, "Zn": {"Vzz_1e21_V_per_m2": 1.22, "asymmetry": 0.0, "isotope": "67Zn", "quadrupole_coupling_size_MHz": 3.59, "highest_NQR_line_MHz": 1.08}, "F1": {"Vzz_1e21_V_per_m2": 0.26, "asymmetry": 0.0}, "F2": {"Vzz_1e21_V_per_m2": 4.73, "asymmetry": 0.07}}}, "structure": {"cell": {"a": 6.723, "c": 17.888}, "sites": [["K", "9d", 0.5, 0, 0.5], ["Na", "9e", 0.5, 0, 0], ["Zn", "3a", 0, 0, 0], ["F", "6c", 0, 0, 0.2626], ["F", "18h", 0.1474, 0.8526, 0.0636]], "relaxed_in": "r²SCAN", "starting_structure": "a calculated one from the Alexandria database"}, "ground_state": {"method": "r²SCAN", "program": "dft", "energy_above_hull_meV_per_atom": 48, "magnetic_order": "none"}, "run_times": {"this_property": ["r²SCAN single point with electric field gradients (15 atoms, 196 k-points): 16 s on 4 vCPUs (Intel Xeon)."]}}